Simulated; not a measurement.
{"formula": "CaAl4O7", "space_group": "C2/c", "property": "point defect", "of": {"defect": "interstitial O"}, "method": {"name": "HSE06 supercell at one k-point, with the atoms held where r²SCAN left them after a search in PBEsol, and corrected for its size", "program": "VASP 6.6.1, with our DFT code for the band gap and the permittivities, and pydefect 0.10.1 for the correction", "known_error": "This sort of defect wasn't checked systematically, but donors' levels deeper than 0.1 eV were 0.3 eV from measured ones on average, and anion vacancies' 0.5 eV."}, "notes": ["Charges from 0 to −2 were calculated, in a supercell of 96 atoms whose images lie 10.4 Å apart. There, at one mean-value k-point, away from Γ, VASP relaxed nine defect structures with PBEsol, and then, with r²SCAN, the best at each charge that the defect held. A relaxation stops, often at its first step in the second functional, once it is predicted to gain under 4 meV more in the first or 8 meV in the second, and that gain is counted. One that runs out of steps may have up to 50 meV left. The size correction (after Kumagai and Oba) uses a static permittivity of 6.2 to 13.5 by axis.", "Each charge's spin was chosen in PBEsol, at a k-point that splits degenerate levels, so a higher one may be the true one. Only its likeliest places were calculated, so a lower one may have been missed. Only the nearest neighbours are listed, so longer bonds may be left out.", "The remaining notes are on the crystal's structure and ground state.", "The gap in r²SCAN is typically 20 to 30% too narrow, by our tests."], "caution": "Some of these results are doubtful; see the notes after them.", "values": {"host_band_gap_eV": 5.83, "stable_charges": [0, -1, -2], "further_charges_may_be_stable": true, "transition_levels": [{"charges": "0/-1", "above_valence_band_eV": 2.68, "below_conduction_band_eV": 3.14}, {"charges": "-1/-2", "above_valence_band_eV": 2.83, "below_conduction_band_eV": 3.0}]}, "structure": {"cell": {"a": 12.855, "b": 8.876, "c": 5.449, "beta": 106.51}, "sites": [["Ca", "4e", 0, 0.1937, 0.25], ["Al", "8f", 0.1204, 0.4405, 0.7442], ["Al", "8f", 0.1632, 0.0861, 0.8038], ["O", "4e", 0, 0.4681, 0.25], ["O", "8f", 0.1152, 0.0532, 0.0689], ["O", "8f", 0.1185, 0.2549, 0.6489], ["O", "8f", 0.1929, 0.4436, 0.0808]], "relaxed_in": "r²SCAN", "starting_structure": "a measured one from the Crystallography Open Database"}, "ground_state": {"method": "r²SCAN", "program": "our DFT code", "energy_above_hull_meV_per_atom": 3, "magnetic_order": "none"}, "notes_on_the_results": {"notes": ["VASP then ran HSE06 on three of the defect's structures and on the perfect cell, with the atoms held. Those are the states that were stable in r²SCAN or might become so, and the hybrid hasn't tested any other charge. The valence-band top is the perfect cell's highest level, moved by r²SCAN's step from its k-point to the true top, and the gap of 5.8 eV is HSE06's by our DFT code.", "As the Fermi level rises through the gap, the defect's charge goes from 0 to −1, then −2. (0/−1) lies 2.68 eV above the valence-band top and 3.14 eV below the conduction-band bottom. (−1/−2) lies 2.83 eV above the valence-band top and 3.00 eV below the conduction-band bottom. No positive state was found to be stable in the gap.", "Counting from the valence-band top, the study from r²SCAN's energies, in the same gap, has (0/−1) at 2.50 eV; (−1/−2) at 2.91 eV.", "At a charge of −2, it has 3 Al at 1.79 to 1.92 Å, and one O atom has moved 0.9 Å away from it. At a charge of −1, with one unpaired electron and 92% of the atoms' spin on two O, it has 2 Al at 1.86 to 1.94 Å, 1 O at 2.07 Å and 1 Ca at 2.40 Å, and one O atom has moved 0.9 Å away from it. At a charge of 0, it has 1 O at 1.57 Å and 1 Al at 1.87 Å, and one O atom has moved 0.9 Å away from it.", "At a charge of 0, HSE06 leaves a force of 1.0 eV/Å, net of any in the perfect cell, on an atom, so that state might gain up to some tenths of an eV by relaxing.", "No run was made at a positive charge, since the search stops where PBEsol shows no level of the defect's own for more holes, so such a state isn't ruled out.", "The charge −1 is stable by only 0.07 eV, which is within this method's error, so it may not be stable at all. HSE06 often makes so wide a gap too narrow, by a few tenths of an eV or, in the widest, by over 2 eV, so levels may lie further from one edge or both than is given, and one just inside the true gap may be missed."]}, "run_times": {"this_property": ["Our DFT code, r²SCAN single point (24 atoms, 36 k-points): 13 s on 4 vCPUs (AMD EPYC).", "Our DFT code, HSE06 single point (24 atoms, 30 k-points): 58 s on 16 vCPUs (AMD EPYC).", "Our DFT code, r²SCAN single point with band energies (24 atoms, 60 k-points, bands at 4 k-points): 16 s on 4 vCPUs (AMD EPYC).", "Our DFT code, r²SCAN DFPT Γ-point phonons, permittivity and Born charges with their ground state (24 atoms, 36 k-points, further k-points of its own for the field's response): 36 s on 16 vCPUs (AMD EPYC).", "pydefect, finite-size charge corrections, 8 runs: 2 to 3 s each on 4 vCPUs (AMD EPYC), summing to 19 s.", "Its runs, timed or not, include those on the perfect crystal, and the semilocal search for the defect's structures."]}}